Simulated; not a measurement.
{"formula": "ZnAu2F8", "space_group": "P2_1/c", "property": "electronic permittivity and Born charges", "method": {"name": "HSE06 perturbation theory, with the ions held, on the structure from r²SCAN", "program": "dft", "known_error": "In our tests of HSE06 on 19 crystals without moments, the electronic permittivity was typically 2% from the measured one, and at worst 35% too low."}, "notes": ["The indices and the reflectance, at normal incidence, hold well below the gap and above the vibrations, and the polarisability is by Clausius and Mossotti's relation. A single permittivity is a mean over directions, and the single index and the reflectance follow from the mean electronic permittivity. The principal indices are listed lowest first, and the birefringence is their spread.", "Tensors have x along a and y in the plane of a and b, and a Born tensor is that of the atom at its site's listed position, with a row for each direction of the field. An element's sites are numbered in the structure's order.", "The structure's stability wasn't tested in HSE06.", "The values leave out spin–orbit coupling.", "The remaining notes are on the crystal's structure and ground state.", "In our tests on compounds of Rh, Ir, Pd, Pt or Au with oxygen or a halogen, the gap in r²SCAN was typically 30 to 50% narrower than HSE06's, which may itself be too wide."], "caution": "The crystal's structure or ground state is in some doubt; see the notes after the results.", "structure": {"cell": {"a": 5.517, "b": 5.509, "c": 10.777, "beta": 109.73}, "sites": [["Zn", "2a", 0, 0, 0], ["Au", "4e", 0.3673, 0.2057, 0.3367], ["F", "4e", 0.0674, 0.1004, 0.1914], ["F", "4e", 0.1657, 0.2052, 0.4561], ["F", "4e", 0.329, 0.6902, 0.5199], ["F", "4e", 0.4357, 0.7006, 0.2783]], "relaxed_in": "r²SCAN", "starting_structure": "a measured one from the Crystallography Open Database"}, "values": {"electronic_permittivity": 2.63, "refractive_index": 1.62, "principal_refractive_indices": [1.49, 1.678, 1.688], "birefringence": 0.197, "reflectance_below_the_gap": 0.056, "electronic_polarisability_Å3_per_formula_unit": 12.9, "electronic_permittivity_tensor": [[2.82, 0, 0], [0, 2.22, 0], [0, 0, 2.85]], "born_charges_e": [{"site": "Zn", "mean": 2.63, "tensor": [[2.82, 0.34, 0.26], [-0.18, 2.25, 0.24], [0.11, -0.49, 2.81]]}, {"site": "Au", "mean": 2.44, "tensor": [[2.87, 0.31, -0.07], [0.23, 1.51, 0.53], [-0.01, 0.45, 2.94]]}, {"site": "F1", "mean": -0.99, "tensor": [[-0.85, -0.27, -0.68], [-0.19, -0.59, -0.47], [-0.45, -0.39, -1.54]]}, {"site": "F2", "mean": -1.0, "tensor": [[-1.38, 0.36, 0.64], [0.24, -0.66, -0.07], [0.66, -0.18, -0.96]]}, {"site": "F3", "mean": -0.98, "tensor": [[-1.14, -0.41, -0.51], [-0.4, -0.68, -0.23], [-0.72, -0.42, -1.13]]}, {"site": "F4", "mean": -0.78, "tensor": [[-0.92, 0, 0.49], [-0.04, -0.71, 0.04], [0.47, 0.03, -0.72]]}]}, "ground_state": {"method": "r²SCAN", "program": "dft", "energy_above_hull_meV_per_atom": 0, "magnetic_order": "none"}, "notes_on_the_results": {"notes": ["The remaining notes are on the crystal's structure and ground state.", "Learned potentials relaxed some other structures of this formula and put them higher, and DFT didn't calculate them, so one may still be lower."]}, "run_times": {"this_property": ["HSE06 single point (22 atoms, 18 k-points): 24 s on 16 vCPUs (AMD EPYC).", "HSE06 DFPT permittivity and Born charges with their ground state (22 atoms, 18 k-points): 16 min on 16 vCPUs (AMD EPYC).", "Together these used 4.3 vCPU-hours."]}}